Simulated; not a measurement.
{"material": "amorphous Si₆₆Al₃₄ oxynitride with 65% N", "family": "silicate glasses and oxynitrides", "design": {"base": "Si", "second": "Al", "second_percent": 34, "third": null, "third_percent": 0, "fourth": null, "fourth_percent": 0, "nitrogen": 65}, "nominal_atomic_percent": {"Al": 14.28, "N": 37.7, "O": 20.3, "Si": 27.72}, "method": "One cell of this glass, which learned potentials quenched from the melt and DFT then relaxed. One cell's values scatter about the glass's. Springs kept the hot anions from pairing. So fast a quench leaves more disorder than a real glass has, and the composition may really crystallise or unmix. VASP then calculated the cells in r²SCAN+rVV10 at one k-point, without spin. A cell counts as relaxed if no force is over 0.15 eV/Å. A learned potential proposes how the ions follow a strain or a field, and directions in which it slides are pinned. That can leave one cell's modulus a fifth too high. The moduli are Voigt's averages, an upper bound. Neighbours are counted within 1.32 times the cation's usual distance to its three nearest anions, and their means are over the cations. The mean bond length averages each kind of bond's median. The formation energy is from the elements' crystals and molecules, whose runs had their own cutoff and k-meshes, with no correction. The electrons' responses are plain r²SCAN's. The spectrum is of independent electrons on a finer mesh, with the empty bands raised by HSE06's shift. Tauc's line is fitted where α is 30,000 to 200,000 per cm, and no gap is given where it ends well below the cells' lowest transitions. The index is at 633 nm, from ε∞ in a finite field, with that spectrum's dispersion.", "check_against_measurements": {"summary": "Against measurements on dense films and bulk glasses of oxides and oxynitrides, this method's mean error, and its root-mean-square error in a change, were: density 1% low and 5% (45 cases); Young's modulus 18% low and 21% (29 cases); index 1% high and 3% (34 cases); dielectric constant κ 3% low and 37% (76 cases); Tauc gap 13% low and 23% (31 cases, and 1 with no value). Over amorphous materials of all sorts, they were 1% high and 2% for 50 bond lengths, and 1% high and 13% for 53 coordination numbers. No formation energy or thermal conductivity was compared.", "properties": {"density": {"bar": "met", "least_change_taken_as_resolved": "12%"}, "Young's modulus": {"bar": "missed, with an error in a change of 21% (23% among films), against a bar of 11% and 64% for predicting no change", "least_change_taken_as_resolved": "26%"}, "refractive index": {"bar": "missed, with an error in a change of 4.1% among films, against a bar of 3.5% and 19% for predicting no change", "least_change_taken_as_resolved": "7%"}, "dielectric constant κ": {"bar": "missed, with an error in a change of 37% (45% among films), against a bar of 15% and 90% for predicting no change", "least_change_taken_as_resolved": "57%"}, "Tauc gap": {"bar": "missed, with an error in a change of 23%, against a bar of 9% and 39% for predicting no change", "least_change_taken_as_resolved": "26%"}, "mean bond length": {"bar": "missed, with an error in a change of 2.7% among films, against a bar of 2% and 22% for predicting no change", "least_change_taken_as_resolved": "4%"}, "mean coordination number": {"bar": "missed, with an error in a change of 13% (15% among films), against a bar of 10% and 69% for predicting no change", "least_change_taken_as_resolved": "17%"}}}, "atoms_in_the_cell": {"Al": 14, "N": 38, "O": 20, "Si": 28}, "density_g_per_cm3": 3.015, "youngs_modulus_gpa": 195.05, "mean_coordination": 4.048, "mean_bond_length_angstrom": 1.76, "formation_energy_ev_per_atom": -1.726, "bulk_modulus_gpa": 130.176, "shear_modulus_gpa": 78.003, "failures": [], "structure_from_the_learned_potential": {"cubic_cell_side_angstrom": 10.38, "positions_angstrom": {"Al": [[4.367, 3.724, 2.113], [1.245, 6.166, 3.442], [2.796, 8.492, 2.796], [5.406, 8.644, 7.734], [6.71, 5.639, 3.469], [5.223, 6.997, 1.191], [7.632, 2.231, 3.459], [5.017, 1.031, 8.486], [4.116, 9.802, 0.242], [0.138, 4.096, 9.556], [0.388, 6.888, 7.932], [3.909, 3.229, 7.726], [2.455, 9.448, 8.676], [4.91, 0.6, 5.265]], "N": [[5.017, 5.673, 2.552], [1.026, 2.474, 9.411], [7.343, 8.904, 8.207], [9.91, 8.255, 7.034], [9.382, 2.364, 4.149], [7.57, 4.089, 3.628], [7.514, 6.277, 7.165], [2.408, 7.429, 9.331], [2.865, 2.449, 1.508], [10.262, 4.989, 3.089], [4.877, 6.798, 7.685], [5.192, 0.502, 1.204], [7.704, 8.313, 5.29], [1.49, 9.778, 2.638], [5.67, 3.282, 0.862], [0.766, 5.507, 0.346], [1.09, 0.063, 7.924], [4.124, 2.971, 3.772], [9.094, 9.385, 2.894], [4.933, 1.826, 6.789], [0.786, 7.756, 4.317], [3.976, 0.252, 3.633], [5.224, 9.362, 6.071], [2.694, 3.677, 6.4], [1.807, 6.517, 6.596], [4.323, 9.681, 8.784], [2.687, 5.193, 4.108], [5.665, 6.537, 4.963], [4.217, 8.538, 1.595], [3.454, 7.706, 4.304], [2.331, 0.086, 0.03], [8.286, 9.575, 0.1], [1.802, 2.186, 4.278], [6.586, 1.213, 9.421], [6.256, 9.013, 3.401], [7.642, 1.347, 1.838], [0.176, 10.348, 5.136], [9.065, 6.858, 9.246]], "O": [[7.126, 5.125, 9.834], [0.63, 5.055, 8.066], [10.341, 2.326, 6.806], [10.202, 0.624, 1.032], [3.623, 2.061, 9.137], [0.578, 8.455, 0.427], [3.055, 4.888, 8.48], [2.157, 8.981, 6.397], [5.361, 3.887, 8.511], [9.069, 0.999, 8.526], [6.594, 7.546, 0.245], [5.711, 4.313, 6.082], [9.402, 3.718, 0.607], [9.482, 4.552, 5.684], [7.685, 2.725, 6.658], [7.826, 6.888, 2.939], [6.391, 1.723, 4.72], [8.913, 4.129, 8.334], [4.595, 5.781, 10.257], [2.035, 6.992, 1.962]], "Si": [[4.121, 6.176, 3.99], [6.192, 2.735, 6.048], [9.088, 3.459, 6.814], [5.719, 4.376, 9.974], [7.829, 0.114, 9.09], [1.452, 7.06, 0.402], [0.248, 1.429, 8.322], [8.732, 0.069, 1.523], [6.332, 1.653, 0.724], [8.226, 7.969, 6.863], [7.9, 8.054, 9.813], [10.143, 4.794, 1.47], [3.084, 1.695, 3.12], [7.883, 8.384, 3.555], [2.012, 4.993, 7.152], [5.954, 8.354, 4.984], [5.915, 5.891, 6.574], [3.741, 6.335, 8.864], [9.191, 4.084, 4.1], [5.07, 9.856, 2.529], [2.416, 1.872, 10.32], [1.035, 9.935, 1.027], [2.144, 7.66, 5.421], [2.807, 3.571, 4.697], [8.097, 5.606, 8.647], [0.581, 9.533, 6.589], [0.311, 1.644, 4.861], [0.255, 9.285, 3.724]]}}, "structure_relaxed_by_dft": {"cubic_cell_side_angstrom": 10.355, "positions_angstrom": {"Al": [[4.355, 3.712, 2.106], [1.243, 6.161, 3.44], [2.804, 8.499, 2.806], [5.397, 8.62, 7.71], [6.693, 5.633, 3.444], [5.208, 6.976, 1.178], [7.604, 2.226, 3.444], [5.001, 1.025, 8.453], [4.102, 9.77, 0.228], [0.128, 4.082, 9.539], [0.369, 6.869, 7.938], [3.894, 3.228, 7.708], [2.454, 9.406, 8.619], [4.896, 0.593, 5.24]], "N": [[4.99, 5.656, 2.541], [1.023, 2.472, 9.389], [7.329, 8.881, 8.182], [9.891, 8.233, 7.024], [9.35, 2.359, 4.142], [7.541, 4.082, 3.624], [7.499, 6.26, 7.148], [2.424, 7.419, 9.328], [2.867, 2.445, 1.501], [10.235, 4.987, 3.099], [4.864, 6.779, 7.658], [5.192, 0.488, 1.177], [7.692, 8.282, 5.266], [1.493, 9.772, 2.639], [5.656, 3.271, 0.859], [0.783, 5.485, 0.363], [1.093, 0.069, 7.906], [4.111, 2.961, 3.768], [9.083, 9.367, 2.88], [4.904, 1.814, 6.761], [0.784, 7.742, 4.326], [3.964, 0.246, 3.615], [5.23, 9.346, 6.056], [2.672, 3.658, 6.39], [1.806, 6.503, 6.61], [4.315, 9.655, 8.754], [2.679, 5.196, 4.122], [5.659, 6.518, 4.941], [4.209, 8.514, 1.587], [3.456, 7.703, 4.311], [2.327, 0.081, 0.02], [8.264, 9.561, 0.092], [1.786, 2.192, 4.269], [6.572, 1.226, 9.375], [6.25, 9.007, 3.389], [7.625, 1.347, 1.824], [0.175, 10.325, 5.129], [9.055, 6.839, 9.236]], "O": [[7.114, 5.111, 9.817], [0.617, 5.04, 8.066], [10.314, 2.314, 6.781], [10.186, 0.632, 1.023], [3.617, 2.052, 9.111], [0.573, 8.429, 0.439], [3.043, 4.865, 8.475], [2.162, 8.955, 6.417], [5.353, 3.882, 8.481], [9.047, 0.993, 8.487], [6.572, 7.526, 0.231], [5.67, 4.3, 6.059], [9.367, 3.714, 0.613], [9.459, 4.539, 5.679], [7.65, 2.717, 6.639], [7.808, 6.875, 2.904], [6.372, 1.703, 4.7], [8.884, 4.105, 8.323], [4.589, 5.757, 10.23], [2.03, 6.992, 1.982]], "Si": [[4.111, 6.168, 3.982], [6.16, 2.725, 6.022], [9.055, 3.44, 6.802], [5.709, 4.361, 9.948], [7.804, 0.116, 9.056], [1.46, 7.041, 0.414], [0.251, 1.426, 8.304], [8.717, 0.076, 1.513], [6.32, 1.649, 0.706], [8.215, 7.948, 6.841], [7.886, 8.038, 9.788], [10.135, 4.77, 1.481], [3.061, 1.688, 3.113], [7.873, 8.369, 3.537], [1.993, 4.972, 7.145], [5.936, 8.334, 4.961], [5.901, 5.871, 6.556], [3.734, 6.316, 8.841], [9.158, 4.077, 4.096], [5.062, 9.837, 2.509], [2.41, 1.864, 10.291], [1.04, 9.912, 1.024], [2.147, 7.635, 5.43], [2.799, 3.568, 4.69], [8.083, 5.589, 8.632], [0.574, 9.513, 6.58], [0.302, 1.641, 4.857], [0.262, 9.266, 3.721]]}}, "run_times": ["melt and quench on the learned potential PET-MAD-S 1.6 (with VASP's single points, to correct its pressure), 6 runs (100 atoms): 3,078 to 6,286 s each on 4 vCPUs (AMD EPYC, Intel Xeon).", "r²SCAN+rVV10 relaxation in VASP, 6 runs (100 atoms): 209 to 609 s each on 16 vCPUs (AMD EPYC, Intel Xeon).", "r²SCAN response to a field in VASP, 4 runs (100 atoms): 680 to 1,064 s each on 16 vCPUs (AMD EPYC, Intel Xeon).", "r²SCAN+rVV10 force constants in VASP, 4 runs (100 atoms): 308 to 628 s each on 16 vCPUs (AMD EPYC, Intel Xeon).", "r²SCAN+rVV10 elastic constants in VASP, 5 runs (100 atoms): 467 to 769 s each on 16 vCPUs (AMD EPYC, Intel Xeon).", "HSE06 levels in VASP, 4 runs (100 atoms): 90 to 108 s each on 16 vCPUs (AMD EPYC).", "r²SCAN optical spectrum in VASP, 4 runs (100 atoms): 282 to 530 s each on 16 vCPUs (AMD EPYC, Intel Xeon).", "r²SCAN+rVV10 elastic constants in VASP, with no result: 771 s on 16 vCPUs (AMD EPYC)."]}